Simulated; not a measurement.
{"formula": "HfFe2Al10", "space_group": "Cmcm", "property": "relaxed structure and formation energy", "method": {"name": "r²SCAN", "program": "dft", "known_error": "On alloys and other crystals with few anions or none in our tests, it missed measured formation enthalpies by 0.05 eV per atom and volumes by 1.5% on average. Its competing phases and elements may have used any of our builds. Put on one zero, their energies agreed within 0.13 meV per atom in nine of ten, but about one magnetic run in fifty ended in another state."}, "notes": ["A learned potential took the relaxation's first steps, and DFT finished it. No distortion of lower symmetry was looked for, except any that an order of spins or orbitals brings, so the crystal may be unstable against one.", "The values with spin–orbit coupling rest on a further run, with no atom moved. All the others leave it out.", "The hull is built from a list of measured and predicted phases of these elements, in the same method. Most of those were relaxed by a learned potential and then loosely by DFT, which in a few left the potential's cell as it was.", "In our tests the cohesive energies of 22 transition metals missed by 0.4 eV per atom on average, and a compound carries its elements' errors in proportion.", "The states at the Fermi level are averaged over about 0.1 eV.", "A label such as Al1 counts that element's sites, in the structure's order.", "The formation energy is relative to hcp Hf, ferromagnetic bcc Fe and fcc Al.", "Our list of phases has no other structure of this formula, so none was compared.", "r²SCAN puts the magnetic metals Cr, Fe and Co too low in energy beside many of their compounds, so one that has been made can seem unstable, most of all where that element is among its competing phases. In our tests, the formation energies of CoSb, Co₂P, Zr₂Co, HfCo₂, FeGe, FeSi and Cr₃Si lay about 0.1 to 0.2 eV per atom above measured ones, but those of Pt's alloys with Cr or Fe (CrPt₃, FePt, FePt₃ and Fe₃Pt) lay about as far below."], "structure": {"cell": {"a": 8.74, "b": 9.948, "c": 8.79}, "sites": [["Hf", "4c", 0, 0.1318, 0.25], ["Fe", "8d", 0.25, 0.25, 0], ["Al", "8e", 0.2262, 0, 0], ["Al", "8f", 0, 0.1488, 0.5956], ["Al", "8f", 0, 0.3715, 0.0459], ["Al", "8g", 0.1526, 0.6304, 0.25], ["Al", "8g", 0.2225, 0.3606, 0.25]], "relaxed_in": "r²SCAN", "before_relaxation": {"source": "a calculated one from the Alexandria database", "space_group": "Cmcm", "cell": {"a": 8.818, "b": 9.995, "c": 8.877}, "sites": [["Hf", "4c", 0, 0.1324, 0.25], ["Fe", "8d", 0.25, 0.25, 0], ["Al", "8e", 0.2268, 0, 0], ["Al", "8f", 0, 0.1466, 0.5958], ["Al", "8f", 0, 0.3709, 0.044], ["Al", "8g", 0.1529, 0.6308, 0.25], ["Al", "8g", 0.2196, 0.3607, 0.25]]}}, "values": {"formation_energy_eV_per_atom": -0.242, "energy_above_hull_meV_per_atom": 38, "cohesive_energy_eV_per_atom": 4.21, "band_gap_eV": 0.0, "states_at_fermi_level_per_eV_per_atom": 0.23, "unenhanced_sommerfeld_coefficient_mJ_per_K2_per_mol_of_atoms": 0.54, "density_g_per_cm3": 4.87, "volume_Å3_per_atom": 14.7, "magnetic_order": "none", "formation_energy_with_spin_orbit_eV_per_atom": -0.241, "band_gap_with_spin_orbit_eV": 0.0, "states_at_fermi_level_with_spin_orbit_per_eV_per_atom": 0.23, "dimensions_of_bonding": 3, "is_polar": false, "nearest_neighbours_Å": {"Fe–Al": 2.47, "Al–Al": 2.54, "Hf–Al": 2.98}, "neighbours": {"Hf": "14 Al at 2.98 to 3.23 Å and 4 Fe at 3.31 Å", "Fe": "10 Al at 2.47 to 2.64 Å and 2 Hf at 3.31 Å [icosahedron]", "Al1": "2 Fe at 2.50 Å, 8 Al at 2.61 to 2.76 Å and 2 Hf at 3.23 Å [distorted icosahedron]", "Al2": "8 Al at 2.54 to 2.91 Å, 2 Fe at 2.55 Å and 2 Hf at 3.04 and 3.10 Å", "Al3 and Al5": "2 Fe at 2.47 to 2.53 Å, 8 Al at 2.54 to 2.92 Å and 1 Hf at 2.98 to 2.99 Å", "Al4": "9 Al at 2.54 to 2.92 Å, 2 Fe at 2.64 Å and 1 Hf at 3.04 Å"}, "lowest_mixture_of_other_formulas": [{"formula": "Fe4Al13", "space_group": "C2/m", "share_of_atoms": 0.654, "formation_energy_eV_per_atom": -0.221, "structure_is_from": "the Materials Project"}, {"formula": "HfAl3", "space_group": "I4/mmm", "share_of_atoms": 0.308, "formation_energy_eV_per_atom": -0.439, "structure_is_from": "the Materials Project"}, {"formula": "Al", "share_of_atoms": 0.038}], "energy_above_that_mixture_meV_per_atom": 38}, "notes_on_the_results": {"notes": ["No lower state came from starting with parallel or opposed spins."]}, "run_times": {"relaxation_and_ground_state": ["The learned potential PET-OMat, first guess at the structure, which DFT may not use (26 atoms): 17 s on 4 vCPUs (Intel Xeon).", "r²SCAN single point (26 atoms, 32 k-points, spin-polarised): 51 s on 4 vCPUs (Intel Xeon).", "r²SCAN single point, 18 runs: from 13 s (26 atoms, 128 k-points, spin-polarised, light settings) to 86 s (52 atoms, 64 k-points, spin-polarised, light settings) on 16 vCPUs, summing to 10 min.", "r²SCAN relaxation, 5 runs (26 atoms): from 13 s (108 k-points, 5 steps) to 1.8 min (96 k-points, spin-polarised, 8 steps) on 16 vCPUs, summing to 5.5 min.", "r²SCAN single point with band energies (26 atoms, 128 k-points, bands at 123 k-points): 30 s on 16 vCPUs (Intel Xeon).", "r²SCAN single point with density of states (26 atoms, 64 k-points, 512-point k-mesh for the density of states): 28 s on 16 vCPUs (Intel Xeon).", "r²SCAN+SOC single point with density of states (26 atoms, 64 k-points, 512-point k-mesh for the density of states): 86 s on 16 vCPUs (Intel Xeon).", "Together these used 4.8 vCPU-hours."]}}